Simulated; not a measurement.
{"formula": "Li3Sb", "space_group": "P6_3/mmc", "property": "electric field gradients and quadrupole couplings", "method": {"name": "r²SCAN", "program": "dft", "known_error": "In our tests on 74 crystals, 83 quadrupole couplings of various elements lay typically 10% from the measured ones, and within 25% four times in five, though small ones can be far off."}, "notes": ["The gradients are for atoms at rest. Vzz is the tensor's principal value of largest size. A coupling is the size of eQVzz/h, for the isotope's tabulated quadrupole moment Q (Stone, IAEA, INDC(NDS)-0833, 2021). A site's number counts its element's sites in the structure's order.", "Spin–orbit coupling is left out, which can move the gradients at and beside Sb. In our tests it moved some heavy elements' by next to nothing, and Bi's in Bi₂Se₃ by over half.", "The remaining notes are on the crystal's structure and ground state.", "With spin–orbit coupling a gap in r²SCAN is usually too narrow, so it needn't be nearer the real one than the gap without."], "caution": "The crystal's structure or ground state is in some doubt; see the notes after the results.", "structure": {"cell": {"a": 4.679, "c": 8.329}, "sites": [["Li", "2b", 0, 0, 0.25], ["Li", "4f", "1/3", "2/3", 0.5877], ["Sb", "2c", "1/3", "2/3", 0.25]], "relaxed_in": "r²SCAN", "starting_structure": "a measured one from the Crystallography Open Database"}, "values": {"sites": {"Li1": {"Vzz_1e21_V_per_m2": 0.23, "asymmetry": 0.0, "isotope": "7Li", "quadrupole_coupling_size_MHz": 0.22, "highest_NQR_line_MHz": 0.11}, "Li2": {"Vzz_1e21_V_per_m2": -0.048, "asymmetry": 0.0, "isotope": "7Li", "quadrupole_coupling_size_MHz": 0.046, "highest_NQR_line_MHz": 0.023}, "Sb": {"Vzz_1e21_V_per_m2": 3.24, "asymmetry": 0.0, "Vzz_axis": "along c (towards a neighbouring Li)", "isotope": "121Sb", "quadrupole_coupling_size_MHz": 42.5, "highest_NQR_line_MHz": 12.8}}}, "ground_state": {"method": "r²SCAN", "program": "dft", "energy_above_hull_meV_per_atom": 0, "magnetic_order": "none"}, "notes_on_the_results": {"notes": ["By Löwdin's projections, Sb's p orbital along the axis of Vzz holds 1.63 electrons, and the two across it 1.64 each on average. These counts move charge from anions to cations, so they compare only between sites with like neighbours, and to about 0.03 electron. In our tests an imbalance of under 0.2 electron followed the gradient poorly.", "The remaining notes are on the crystal's structure and ground state.", "Without spin–orbit coupling, a narrow gap in r²SCAN of a compound of Sb, Te, Hg or Tl can be too wide as well as too narrow."]}, "run_times": {"this_property": ["r²SCAN single point with electric field gradients (8 atoms, 320 k-points): 5 s on 4 vCPUs (AMD EPYC).", "r²SCAN single point (8 atoms, 320 k-points): 5 s on 4 vCPUs (AMD EPYC).", "Together these used 40 vCPU-seconds."]}}